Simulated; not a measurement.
{"formula": "Ba3P6O6N8", "space_group": "P-3", "property": "point defect", "of": {"defect": "O vacancy"}, "method": {"name": "DD-RSH-CAM supercell at one k-point, with the atoms held where r²SCAN left them after a search in PBEsol, and corrected for its size", "program": "VASP 6.6.1, with our DFT code for the band gap and the permittivities, and pydefect 0.10.1 for the correction", "known_error": "Seven anion vacancies' levels were 0.2 eV from measured ones on average."}, "notes": ["Charges from +2 to −4 were calculated, in a supercell of 69 atoms whose images lie 9.8 Å apart. There, at one mean-value k-point, away from Γ, VASP relaxed 14 defect structures with PBEsol, and then, with r²SCAN, the best at each charge that the defect held. A relaxation stops, often at its first step in the second functional, once it is predicted to gain under 4 meV more in the first or 8 meV in the second, and that gain is counted. One that runs out of steps may have up to 50 meV left. The size correction (after Kumagai and Oba) uses a static permittivity of 9.9 to 11.0 by axis.", "A charge more negative than −2 would be unusual for this defect, and isn't counted.", "Only the nearest neighbours are listed, so longer bonds may be left out.", "In our tests on nine oxides of Zn, Cd or main-group metals, DD-RSH-CAM's gap was always wider than the measured one, by 0.7 eV on average. So this gap may be too wide, and levels may lie nearer one edge or both than is given.", "The remaining notes are on the crystal's structure and ground state.", "The gap in r²SCAN is typically 20 to 30% too narrow, by our tests."], "caution": "Some of these results are doubtful; see the notes after them.", "structure": {"cell": {"a": 7.419, "c": 6.333}, "sites": [["Ba", "1a", 0, 0, 0], ["Ba", "2d", "1/3", "2/3", 0.1146], ["P", "6g", 0.1763, 0.4002, 0.6027], ["O", "6g", 0.0772, 0.3679, 0.8211], ["N", "2d", "1/3", "2/3", 0.5724], ["N", "6g", 0.0229, 0.3283, 0.4019]], "relaxed_in": "r²SCAN", "starting_structure": "a measured one from the Crystallography Open Database"}, "values": {"host_band_gap_eV": 7.43, "stable_charges": null, "transition_levels": [{"charges": "+2/+1", "above_valence_band_eV": 1.42, "below_conduction_band_eV": 6.02}, {"charges": "+1/0", "above_valence_band_eV": 1.94, "below_conduction_band_eV": 5.49}, {"charges": "0/-2", "above_valence_band_eV": null, "below_conduction_band_eV": null}]}, "ground_state": {"method": "r²SCAN", "program": "our DFT code", "energy_above_hull_meV_per_atom": 0, "magnetic_order": "none"}, "notes_on_the_results": {"notes": ["VASP then ran DD-RSH-CAM on seven of the defect's structures and on the perfect cell, with the atoms held. Those are the states that were stable in r²SCAN or might become so, and the hybrid hasn't tested any other charge. The valence-band top is the perfect cell's highest level, moved by r²SCAN's step from its k-point to the true top, and the gap of 7.4 eV is DD-RSH-CAM's by our DFT code. DD-RSH-CAM's share of exact exchange falls from 100% at short range to 28% at long range, which is the inverse of the crystal's electronic permittivity, and is half way between at 0.3 Å.", "The study in r²SCAN has these doubts. At a charge of −2, but for the move of the conduction-band bottom to HSE06's, electrons are bound hardly more deeply than in the perfect crystal, if at all, and may lie on the host. So that charge isn't counted. At a charge of −4, but for the move of the conduction-band bottom to HSE06's, electrons are bound hardly more deeply than in the perfect crystal, if at all, and may lie on the host. So that charge isn't counted. With the Fermi level at the conduction-band bottom, N on O's site and a distant vacancy of N together cost 1.7 eV less, so there this vacancy may turn into such a pair. At a charge of +2, the P that has lost its O may regain a fourth bond by sharing an anion from nearby. Two thirds of such vacancies relaxed to that form in our runs, but no starting structure had it, and this one may have missed it. Of eight that missed it and were repeated in a larger supercell, two reached it there, in zircon-type YVO₄ and ScVO₄, and their energies fell by 1.7 and 1.0 eV. So here the energy at +2 may be too high, and a level too low or missing. Whether a charge more negative than 0 is stable isn't known, since that turns on an energy that this method can't give. The hybrid ran only on its structures, so a level beside a charge of −2 and −4 isn't settled here either.", "As the Fermi level rises through the gap, the defect's charge seems to go from +2 to +1, then 0, then −2, then −4. (+2/+1) lies 1.42 eV above the valence-band top and 6.02 eV below the conduction-band bottom. (+1/0) lies 1.94 eV above the valence-band top and 5.49 eV below the conduction-band bottom. (0/−2) isn't settled, and came out 5.27 eV above the valence-band top and 2.16 eV below the conduction-band bottom. It takes more than one electron at once, but there the charge −1 lies 0.06 eV higher, so near that a negative U isn't shown. (−2/−4) isn't settled, and came out 6.41 eV above the valence-band top and 1.02 eV below the conduction-band bottom. It takes more than one electron at once (negative U), and there the charge −3 lies 0.45 eV higher.", "Counting from the valence-band top, the study from r²SCAN's energies, in HSE06's gap of 6.0 eV, has (+2/+1) at 0.54 eV; (+1/0) at 1.12 eV; (0/−2) at 4.32 eV; (−2/−4) at 5.51 eV. That puts (+2/+1) 5.49 eV, (+1/0) 4.91 eV, (0/−2) 1.70 eV and (−2/−4) 0.52 eV below HSE06's conduction-band bottom. Not all of that study's levels are settled.", "At a charge of +2, its nearest P (at first 1.53 Å away) moves about 0.45 Å outwards. At a charge of +1, with one unpaired electron and 88% of the atoms' spin on one P and three N, its nearest P (at first 1.53 Å away) moves about 0.1 Å outwards. At a charge of 0, its nearest P (at first 1.53 Å away) moves about 0.1 Å inwards. At a charge of −2, one P atom nearby moves 1.1 Å, and then has 2 N at 1.70 to 1.77 Å. At a charge of −4, one P atom nearby moves 1.3 Å, and then has 1 N at 1.71 Å.", "At a charge of +1, DD-RSH-CAM leaves a force of 1.2 eV/Å, net of any in the perfect cell, on an atom, so that state might gain up to some tenths of an eV by relaxing.", "At a charge of −4 the defect has more electrons than its kind usually holds. The extra electrons may be trapped on the host's atoms beside it, and no run shows whether they would be lower if trapped far away."]}, "run_times": {"this_property": ["Our DFT code, r²SCAN DFPT permittivity and Born charges with their ground state (23 atoms, 36 k-points, further k-points of its own for the field's response): 14 s on 16 vCPUs (AMD EPYC).", "Our DFT code, RPA@r²SCAN dielectric matrix at one q-point with its ground state (23 atoms, 3 k-points, 1,259 empty bands, 150 eV screening cutoff): 34 s on 16 vCPUs (AMD EPYC).", "Our DFT code, DD-RSH-CAM single point (23 atoms, 18 k-points): 44 s on 16 vCPUs (AMD EPYC).", "Our DFT code, DD-RSH-CAM's screened stand-in single point with band energies (23 atoms, 18 k-points, bands at 2 k-points): 79 s on 16 vCPUs (AMD EPYC).", "Our DFT code, r²SCAN single point (23 atoms, 36 k-points): 11 s on 4 vCPUs (AMD EPYC).", "Our DFT code, HSE06 single point with band energies (23 atoms, 18 k-points, bands at 2 k-points): 61 s on 16 vCPUs (AMD EPYC).", "Our DFT code, r²SCAN single point with band energies (23 atoms, 80 k-points, bands at 4 k-points): 15 s on 4 vCPUs (AMD EPYC).", "Our DFT code, r²SCAN DFPT Γ-point phonons, permittivity and Born charges with their ground state (23 atoms, 36 k-points, further k-points of its own for the field's response): 33 s on 16 vCPUs (AMD EPYC).", "pydefect, finite-size charge corrections, 24 runs: 2 to 3 s each on 4 vCPUs, summing to 58 s.", "Its runs, timed or not, include those on the perfect crystal, and the semilocal search for the defect's structures."]}}